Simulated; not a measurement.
{"formula": "C16H10ClCuN5O", "space_group": "P-1", "property": "orbital make-up of the electronic states", "method": {"name": "r²SCAN+rVV10, with Löwdin's projections of the states", "program": "our DFT code", "known_error": "In our tests on 61 crystals, our DFT code and VASP agreed within 0.05 eV on a centre and 1 point on a share nine times in ten, but another choice of orbitals often changes a share by 10 to 60% of itself, and typically moves a centre by 0.1 eV, or by 0.3 for an early metal's d and 0.7 for a metal's p."}, "notes": ["Our DFT code projects the states on free atoms' orbitals, made orthogonal by Löwdin's method, and our own script averages over energy, so counts and shares are approximate.", "A shell's centre is the mean energy of the middle 80% of its filled states, over all its element's atoms, and its marks are the means around their 10% and 90% points. Its count includes its share of the bonds, so a formally empty shell has one too.", "What a shell has below the lowest energy that is counted, as in the 2s bands of N, O and F, is left out, so its count can be short.", "Energies are from the valence-band top, and states are counted down to −12 eV. A shell may have gaps between its marks, so its centre is a mean and needn't be a level. Weight in a distant band can pull a mark far out, and the centre too.", "The shares of the highest filled and the lowest empty state are means over any states that are degenerate with them. Those within 0.3 eV can differ, since a flatter band nearby can outweigh that state.", "The rest of the states lies in shells that aren't named, such as most elements' outer s, or in no orbital, as between the atoms. Most metals' empty p shells aren't projected on, so their neighbours' counts and shares take in part of that weight.", "The remaining notes are on the crystal's structure and ground state.", "r²SCAN makes azides too stable beside N₂. So an azide can seem stable though the real one would release energy by giving off N₂.", "Without a U, the gap in r²SCAN+rVV10 of a compound with moments on an open d shell can be several times too narrow.", "r²SCAN+rVV10 can choose the wrong magnetic order, or give one to a crystal that really has none."], "structure": {"cell": {"a": 7.682, "b": 9.269, "c": 11.693, "alpha": 97.72, "beta": 109.5, "gamma": 111.88}, "sites": [["Cu", "2i", 0.1916, 0.032, 0.2138], ["C", "2i", 0.1964, 0.202, 0.4506], ["C", "2i", 0.1948, 0.7505, 0.907], ["C", "2i", 0.2019, 0.3336, 0.5293], ["C", "2i", 0.2097, 0.8872, 0.9877], ["C", "2i", 0.2374, 0.4754, 0.4966], ["C", "2i", 0.2386, 0.7598, 0.8027], ["C", "2i", 0.2674, 0.3507, 0.3137], ["C", "2i", 0.27, 0.4876, 0.3858], ["C", "2i", 0.2737, 0.0375, 0.9568], ["C", "2i", 0.2948, 0.3515, 0.1998], ["C", "2i", 0.2977, 0.6248, 0.3412], ["C", "2i", 0.3046, 0.1861, 0.032], ["C", "2i", 0.2981, 0.9074, 0.7731], ["C", "2i", 0.3156, 0.0435, 0.8481], ["C", "2i", 0.3195, 0.4877, 0.1581], ["C", "2i", 0.3191, 0.6226, 0.2288], ["O", "2i", 0.1653, 0.8687, 0.0839], ["N", "2i", 0.0542, 0.2631, 0.7725], ["N", "2i", 0.0771, 0.8694, 0.2932], ["N", "2i", 0.1845, 0.3931, 0.8311], ["N", "2i", 0.228, 0.2106, 0.3469], ["N", "2i", 0.2764, 0.2039, 0.1358], ["H", "2i", 0.1475, 0.636, 0.929], ["H", "2i", 0.1632, 0.0862, 0.4706], ["H", "2i", 0.1779, 0.3212, 0.6141], ["H", "2i", 0.2275, 0.6523, 0.7449], ["H", "2i", 0.2399, 0.579, 0.5539], ["H", "2i", 0.2954, 0.7294, 0.3935], ["H", "2i", 0.3303, 0.4891, 0.0682], ["H", "2i", 0.3283, 0.7251, 0.1918], ["H", "2i", 0.3553, 0.2915, -0.002], ["H", "2i", 0.3623, 0.1577, 0.8255], ["Cl", "2i", 0.3536, 0.9181, 0.6405]], "relaxed_in": "r²SCAN+rVV10", "starting_structure": "a measured one from the Crystallography Open Database"}, "values": {"filled_shells": {"Cu 3d": {"electrons_per_atom": 9.3, "centre_eV": -2.6, "lower_mark_eV": -4.9, "upper_mark_eV": -1.3}, "C 2p": {"electrons_per_atom": 2.6, "centre_eV": -5.54, "lower_mark_eV": -9.7, "upper_mark_eV": -1.7}, "O 2p": {"electrons_per_atom": 4.7, "centre_eV": -4.25, "lower_mark_eV": -8.2, "upper_mark_eV": -0.8}, "N 2p": {"electrons_per_atom": 3.3, "centre_eV": -4.97, "lower_mark_eV": -8.3, "upper_mark_eV": -0.7}, "H 1s": {"electrons_per_atom": 0.7, "centre_eV": -6.44, "lower_mark_eV": -9.9, "upper_mark_eV": -4.0}, "Cl 3p": {"electrons_per_atom": 5.1, "centre_eV": -4.01, "lower_mark_eV": -7.3, "upper_mark_eV": -2.3}}, "shares_within_0.3_eV_of_the_valence_band_top_percent": {"C 2p": 31, "N 2p": 30, "Cu 3d": 15, "O 2p": 14, "Cl 3p": 4, "H 1s": 1, "the rest": 4}, "shares_within_0.3_eV_of_the_conduction_band_bottom_percent": {"C 2p": 38, "Cu 3d": 29, "N 2p": 20, "O 2p": 6, "H 1s": 1, "the rest": 6}, "shares_of_the_highest_filled_state_percent": {"N 2p": 44, "Cu 3d": 27, "O 2p": 13, "C 2p": 6, "H 1s": 2, "the rest": 7}, "shares_of_the_lowest_empty_state_percent": {"C 2p": 70, "N 2p": 14, "Cu 3d": 8, "O 2p": 4, "H 1s": 1, "the rest": 3}}, "ground_state": {"method": "r²SCAN+rVV10", "program": "our DFT code", "energy_above_hull_meV_per_atom": 311, "magnetic_order": "antiferromagnetic"}, "notes_on_the_results": {"notes": ["The remaining notes are on the crystal's structure and ground state.", "Its volume ends 6% smaller than in the measured structure from which it began. The calculation leaves out thermal and zero-point expansion."]}, "run_times": {"this_property": ["Our DFT code, r²SCAN+rVV10 single point with density of states (68 atoms, 36 k-points, 336-point k-mesh for the density of states, spin-polarised): 21 min on 16 vCPUs (Intel Xeon)."]}}